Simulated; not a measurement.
{"formula": "LaVO4", "space_group": "I4_1/a", "property": "band gap", "method": {"name": "HSE06, without phonons or spin–orbit coupling, but for the values that name the coupling", "program": "dft"}, "notes": ["HSE06's band edges were sought on its k-mesh, at points where the ground state's bands lie at or near their edges, and where its own levels pointed to a narrower gap. So a place that symmetry doesn't fix is usually taken from those bands, and is only rough.", "Coordinates of k are in the reciprocal axes of the conventional cell."], "caution": "The crystal's structure or ground state is in some doubt; see the notes after the results.", "values": {"band_gap_eV": 4.68, "gap_type": "indirect", "valence_top_at": "Γ", "conduction_bottom_at": "near k = (0, 0, 0.89)", "least_direct_gap_eV": 4.81, "least_direct_gap_at": "near k = (0, 0, 0.51)", "band_gap_with_spin_orbit_eV": 4.68}, "measured": ["Measured on LaVO4 (monoclinic monazite, P21/c): band gap 3.5 eV (powder).", "Measured on LaVO4 (P21/c): optical gap 3.4 eV (roughly, from a Tauc plot that assumes an indirect gap, at room temperature, by diffuse reflectance, on a polycrystal)."], "structure": {"origin_choice": 2, "cell": {"a": 5.199, "c": 11.951}, "sites": [["La", "4a", 0, 0.25, 0.125], ["V", "4b", 0, 0.25, 0.625], ["O", "16f", 0.1269, 0.0022, 0.7025]], "relaxed_in": "r²SCAN", "starting_structure": "a guess, made by putting other elements into a known structure and scaling its cell"}, "ground_state": {"method": "r²SCAN", "program": "dft", "energy_above_hull_meV_per_atom": 18, "band_gap_eV": 3.51, "magnetic_order": "none"}, "notes_on_the_results": {"notes": ["Spin–orbit coupling doesn't change the gap in r²SCAN on this structure, and so is taken not to change HSE06's.", "The remaining notes are on the crystal's structure and ground state.", "The crystal's relaxation began in space group C2/c with 12 atoms in the primitive cell, and ended within 0.03 Å of the higher symmetry of space group I4_1/a.", "The crystal lies 18 meV per atom above another structure of this formula, one from the Materials Project in space group I4_1/amd.", "Another structure of this formula, a measured one (COD 2300278) in space group P2_1/c, lies 8 meV per atom below the crystal."], "on_the_method": {"known_error": "In our tests on 35 oxides of early transition metals to which it gave over 4 eV, HSE06's gap was always wider than the measured one, mostly an edge of absorption, by 1.0 eV on average."}}, "run_times": {"this_property": ["HSE06 single point with band energies (12 atoms, 32 k-points, bands at 7 k-points): 14 s on 16 vCPUs (AMD EPYC).", "r²SCAN+SOC single point with band energies (12 atoms, 75 k-points, with a search for the band edges over many further k-points): 13 s on 16 vCPUs (AMD EPYC).", "Together these used 7.2 vCPU-minutes.", "Of these, the runs added for a study of the band edges with spin–orbit coupling (methods run: r²SCAN+SOC) used 3.5 vCPU-minutes.", "A calculation may also rest on runs that weren't added for it."]}}